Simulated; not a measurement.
{"formula": "CdSbS2Cl", "space_group": "Pnma", "property": "point defect", "of": {"defect": "O on Cl's site"}, "method": {"name": "HSE06 supercell at one k-point, with the atoms held where r²SCAN left them after a search in PBEsol, and corrected for its size", "program": "VASP 6.6.1, with our DFT code for the band gap and the permittivities, and pydefect 0.10.1 for the correction"}, "notes": ["Charges from +3 to −1 were calculated, in a supercell of 60 atoms whose images lie 9.7 Å apart. There, at one mean-value k-point, away from Γ, VASP relaxed 19 defect structures with PBEsol, and then, with r²SCAN, the best at each charge that the defect held. A relaxation stops, often at its first step in the second functional, once it is predicted to gain under 4 meV more in the first or 8 meV in the second, and that gain is counted. One that runs out of steps may have up to 50 meV left. The size correction (after Kumagai and Oba) uses a static permittivity of 14 to 63 by axis.", "Only the nearest neighbours are listed, so longer bonds may be left out.", "The remaining notes are on the crystal's structure and ground state.", "The gap in r²SCAN is typically 20 to 30% too narrow, by our tests."], "caution": "Some of these results are doubtful; see the notes after them.", "values": {"host_band_gap_eV": 2.41, "stable_charges": [3, -1], "transition_levels": [{"charges": "+3/-1", "above_valence_band_eV": 0.63, "below_conduction_band_eV": 1.78}]}, "structure": {"cell": {"a": 9.689, "b": 3.923, "c": 12.589}, "sites": [["Cd", "4c", -0.0029, 0.25, 0.2321], ["Sb", "4c", 0.316, 0.25, 0.9654], ["S", "4c", 0.0516, 0.25, 0.6104], ["S", "4c", 0.2392, 0.25, 0.3324], ["Cl", "4c", 0.431, 0.25, 0.6084]], "relaxed_in": "r²SCAN", "starting_structure": "a measured one from the Crystallography Open Database"}, "ground_state": {"method": "r²SCAN", "program": "our DFT code", "energy_above_hull_meV_per_atom": 0, "magnetic_order": "none"}, "notes_on_the_results": {"notes": ["VASP then ran HSE06 on six of the defect's structures and on the perfect cell, with the atoms held. Those are the states that were stable in r²SCAN or might become so, and the hybrid hasn't tested any other charge. The valence-band top is the perfect cell's highest level, moved by r²SCAN's step from its k-point to the true top, and the gap of 2.4 eV is HSE06's by our DFT code. These values leave out spin–orbit coupling, which narrows the ground state's gap by 0.06 eV.", "As the Fermi level rises through the gap, the defect's charge goes from +3 to −1. (+3/−1) lies 0.63 eV above the valence-band top and 1.78 eV below the conduction-band bottom. It takes more than one electron at once (negative U), and there the charge +2 lies 0.19 eV higher, +1 lies 0.83 eV higher and 0 lies 0.18 eV higher.", "Counting from the valence-band top, the study from r²SCAN's energies, in the same gap, has (+3/−1) at 0.53 eV.", "At a charge of −1, it has 1 Sb at 1.97 Å and 2 Cd at 2.27 to 2.32 Å, where Cl had 2 Cd at 2.60 Å, and lies 0.4 Å off the site, and one Sb atom has moved 1.3 Å towards the defect's site. At a charge of +3, it has 1 S at 1.59 Å and 2 Cd at 2.37 Å, where Cl had 2 Cd at 2.60 Å, and lies 0.6 Å off the site, and one S atom has moved 2.1 Å towards the defect's site, and two S have formed a bond of 2.07 Å.", "At a charge of +2, HSE06 leaves a force of 1.1 eV/Å, net of any in the perfect cell, on an atom of a localised state that misses being stable by 0.19 eV, so that state might gain up to some tenths of an eV by relaxing.", "HSE06 often makes so wide a gap too narrow, by a few tenths of an eV or, in the widest, by over 2 eV, so levels may lie further from one edge or both than is given, and one just inside the true gap may be missed."], "on_the_method": {"known_error": "Only two deep acceptors' levels were checked, which were 0.06 and 0.13 eV deeper than measured."}}, "run_times": {"this_property": ["Our DFT code, r²SCAN single point, 2 runs (20 atoms): 15 s (20 k-points) and 27 s (84 k-points) on 4 vCPUs (AMD EPYC).", "Our DFT code, HSE06 single point with band energies (20 atoms, 24 k-points, bands at 3 k-points): 2.1 min on 32 vCPUs (AMD EPYC).", "Our DFT code, r²SCAN single point with band energies (20 atoms, 48 k-points, bands at 4 k-points): 20 s on 4 vCPUs (AMD EPYC).", "Our DFT code, r²SCAN DFPT Γ-point phonons, permittivity and Born charges with their ground state (20 atoms, 40 k-points, further k-points of its own for the field's response): 2.2 min on 16 vCPUs (AMD EPYC).", "pydefect, finite-size charge corrections, 31 runs: 2 to 6 s each on 4 vCPUs (AMD EPYC), summing to 96 s.", "Its runs, timed or not, include those on the perfect crystal, and the semilocal search for the defect's structures."]}}